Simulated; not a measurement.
{"formula": "BeBr2", "space_group": "Ibam", "property": "relaxed structure and ground state", "method": {"name": "r²SCAN+D3", "program": "dft", "in_general": "The crystal is relaxed with density functional theory in a plane-wave PAW code, using r²SCAN+D3, with spin. That is r²SCAN, a meta-GGA functional, with the D3(BJ) correction for dispersion forces. DFT starts from a learned potential's guess (PET-MAD or PET-OMat) where that lies near the starting structure, and from the starting structure too where the guess goes far. A few collinear magnetic orders are tried wherever a moment survives, and the relaxation keeps the starting symmetry unless such an order lowers it. All this is at 0 K, for perfectly ordered crystals, without zero-point energy, spin–orbit coupling or a Hubbard U. D3 adds an attraction between pairs of atoms, whose strength goes by their elements and their numbers of neighbours. It is used with Becke–Johnson damping and without its three-body term. D4 has one, but its pair terms differ too, since they depend on charges and have other fitted numbers. In the binding between layers, chains or molecules, that difference outweighed the triples in about half of 38 crystals that we compared. For some elements the pairs' strength can change abruptly with the number of neighbours, which put steps of up to 75 meV per atom in the energies of their measured crystals as we scaled the cells. Such steps turned up with Cr, Mn, Fe, Co, Ni, Ge, Mo, Tc, Ru, Pd, In, Sn, W, Re, Tl and Pb, though seldom with some of them."}, "values": {"volume_Å3_per_atom": 26.48, "density_g_per_cm3": 3.53, "formation_energy_eV_per_atom": -1.124, "band_gap_eV": 5.95, "least_direct_gap_eV": 6.13, "magnetic_order": "none"}, "structure": {"cell": {"a": 5.524, "b": 10.417, "c": 5.521}, "sites": [["Be", "4a", 0, 0, 0.25], ["Br", "8j", 0.2169, 0.1154, 0]], "relaxed_in": "r²SCAN+D3", "starting_structure": "a measured one from the Crystallography Open Database", "before_relaxation": {"space_group": "Ibam", "cell": {"a": 5.569, "b": 10.405, "c": 5.543}, "sites": [["Be", "4a", 0, 0, 0.25], ["Br", "8j", 0.2142, 0.115, 0]]}}, "measured": ["Measured at an unlisted temperature: a = 5.569 Å, b = 10.405 Å and c = 5.543 Å (Zhurnal Neorganicheskoi Khimii 45, 1619, 2000; COD 1526850). The relaxed volume is 1.1% smaller. In the measured cell, the relaxed fractional coordinates put every atom within 0.02 Å of its measured place."], "notes_on_the_results": {"notes": ["Relaxed BeBr₂: space group Ibam, 6 atoms in the primitive cell, 26.48 Å³ per atom, 3.53 g/cm³", "Neighbours: Be has 4 Br at 2.19 Å [BeBr₄ tetrahedron, angles 102 to 114°]. Br has 2 Be at 2.19 Å (78° apart). The shortest Be–Be distance is 2.76 Å.", "The strongest bonds, judged by their lengths, form chains, and the shortest contact between those is Br–Br at 3.94 Å.", "Formation energy: −1.124 eV per atom, from hcp Be (space group P6_3/mmc) and solid Br₂ (space group Cmce).", "Magnetism: no moments survive from a start with parallel spins.", "Band gap (r²SCAN+D3): 5.95 eV, indirect, from a point near k = (0.54, 0, 0) to Γ. The least direct gap is 6.13 eV, at Γ. Here k is in the reciprocal axes of the conventional cell."]}, "run_times": {"this_calculation": ["r²SCAN+D3 single point (6 atoms, 72 k-points, spin-polarised): 4 s on 4 vCPUs (AMD EPYC).", "r²SCAN+D3 relaxation, 2 runs (6 atoms): 6 s (245 k-points, 2 steps) and 8 s (72 k-points, 8 steps) on 4 vCPUs (AMD EPYC).", "r²SCAN+D3 single point with band energies, 2 runs (6 atoms, 72 k-points): 4 s (bands at 11 k-points) and 6 s (bands at 81 k-points) on 4 vCPUs (AMD EPYC).", "s-dftd3, D3 dispersion energies at several volumes (6 atoms): 1 s on 4 vCPUs (AMD EPYC).", "Together these used 1.9 vCPU-minutes."]}}